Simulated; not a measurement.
{"formula": "Hf3N4", "space_group": "C2/m", "property": "point defect", "of": {"defect": "Sc on Hf's site", "site": ["Hf", "4i", 0.2272, 0, 0.7262]}, "method": {"name": "r²SCAN supercell at one k-point, searched from several starting structures in PBEsol, relaxed in VASP, given its energies by single points in our DFT code, corrected for its size, and set against HSE06's band edges", "program": "VASP 6.6.1 for the supercells' structures, with our DFT code for their energies, our DFT code for the band edges and the permittivity, and pydefect 0.10.1 for the correction", "known_error": "Twenty-four acceptors' levels were 0.26 eV from measured ones on average, and mostly too deep; formation energies were 0.5 eV off for Schottky and Frenkel pairs, nearly all in halides, and a like calculation of neutral oxygen vacancies was 0.8 eV off. All those tests but the oxygen vacancies' had VASP's energies for the supercells, and not our DFT code's. The cells weren't relaxed again in our DFT code, which would usually change the energies only slightly."}, "notes": ["Where Sc has a partly filled d or f shell, its levels are less sure, since r²SCAN misplaces such a shell.", "N₂ is taken as no richer than at 1000 K and 1 bar, and all else is at 0 K.", "Only the nearest neighbours are listed, so longer bonds may be left out.", "The remaining notes are on the crystal's structure and ground state.", "The gap in r²SCAN is typically 20 to 30% too narrow, by our tests."], "values": {"host_band_gap_eV": 1.89, "stable_charges": null, "transition_levels": [{"charges": "0/-1", "above_valence_band_eV": null, "below_conduction_band_eV": null}], "formation_energy_with_fermi_level_at_valence_band_top_eV": {"0": 2.37, "-1": 2.38}, "formation_energy_with_fermi_level_in_mid_gap_eV": 1.43, "growth_for_these_energies": {"favours_the_defect": "most", "chemical_potentials_from_elements_at_0_K_eV": {"Sc": -3.45, "Hf": -3.0}, "in_equilibrium_with": ["N₂ gas at 1000 K and 1 bar", "solid Sc₃HfN₄ from Alexandria"]}}, "structure": {"cell": {"a": 10.579, "b": 3.201, "c": 5.631, "beta": 105.48}, "sites": [["Hf", "2a", 0, 0, 0], ["Hf", "4i", 0.2272, 0, 0.7262], ["N", "4i", 0.1547, 0, 0.3401], ["N", "4i", 0.3799, 0, 0.1098]], "relaxed_in": "r²SCAN", "starting_structure": "a calculated one from the Open Quantum Materials Database"}, "ground_state": {"method": "r²SCAN", "program": "our DFT code", "energy_above_hull_meV_per_atom": 0, "magnetic_order": "none"}, "notes_on_the_results": {"notes": ["Charges from +1 to −1 were calculated, in a supercell of 63 atoms whose images lie 9.6 Å apart. There, at one mean-value k-point, away from Γ, VASP relaxed ten defect structures with PBEsol, and then, with r²SCAN, the best at each charge that the defect held. A relaxation stops, often at its first step in the second functional, once it is predicted to gain under 4 meV more in the first or 8 meV in the second, and that gain is counted. One that runs out of steps may have up to 50 meV left. The size correction (after Kumagai and Oba) uses a static permittivity of 31 to 64 by axis. Of two sites it is on the one that is lowest at a charge of −1, by 0.01 eV in PBEsol. Its other charges were started only there, and on another site its levels may differ.", "Aligned by the mean electrostatic potential, HSE06's valence-band top lies 0.43 eV below r²SCAN's, and its conduction-band bottom 0.12 eV above r²SCAN's, whose gap is 1.33 eV with the supercell's settings. These values leave out spin–orbit coupling, which hardly changes the ground state's gap. Unless it is said below, a deep level stays put while those edges move, so its depth changes by that edge's shift.", "The formation energies and levels are from single points in our DFT code with r²SCAN, at the same k-point, on the structures that VASP relaxed: the perfect cell's and the defect's at charges of +1 and −1. The elements' energies are our DFT code's too, as the chemical potentials are. The structures, the spins, the orbitals that decide which states count and the band masses are VASP's. So are r²SCAN's own gap and band edges above.", "At a charge of −1, it has 6 N at 2.14 to 2.35 Å, where Hf had 6 N at 2.10 to 2.33 Å.", "With two or more holes, this defect may have a lower structure than the search found, since the atoms around it can then bond or move in more ways than were tried. So the values that this is likeliest to change aren't given, and the others are for the structures that were found."]}, "run_times": {"this_property": ["Our DFT code, r²SCAN single point (7 atoms, 108 k-points): 7 s on 4 vCPUs (Intel Xeon).", "Our DFT code, HSE06 single point with band energies (7 atoms, 196 k-points, bands at 4 k-points): 2.3 min on 16 vCPUs (Intel Xeon).", "Our DFT code, r²SCAN single point with band energies (7 atoms, 225 k-points, bands at 4 k-points): 10 s on 4 vCPUs (Intel Xeon).", "Our DFT code, r²SCAN DFPT Γ-point phonons, permittivity and Born charges with their ground state (7 atoms, 240 k-points, further k-points of its own for the field's response): 59 s on 16 vCPUs (AMD EPYC).", "pydefect, finite-size charge corrections, 11 runs: 2 to 3 s each on 4 vCPUs (Intel Xeon), summing to 27 s.", "Our DFT code, r²SCAN single point, 3 runs (63 atoms, 1 k-point): from 27 s (charged cell) to 61 s on 4 vCPUs (Intel Xeon), summing to 2.0 min.", "Its runs, timed or not, include those on the perfect crystal, and any on an element, but not those behind its hull of competing phases."]}}